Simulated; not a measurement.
{"formula": "LaRh5Si2", "space_group": "Immm", "property": "Bader charges", "method": {"name": "r²SCAN, with Bader's analysis of the density", "program": "our DFT code", "known_error": "In our tests on over 100 crystals, our DFT code's and VASP's mean charges of an element differed by 0.01 e in the median, and by about 0.3 e at most, in perchlorates, where our DFT code's match a calculation with all the electrons."}, "notes": ["Sites are numbered by element in the order of the structure's list, and are given only where an element's atoms differ by 0.05 e or more.", "A Bader charge is not an oxidation state: in a salt it's usually smaller, and in an alloy it also counts how the atoms share the space.", "Our own script averages the atoms' charges, and gives any maximum of the density on a bond between two like atoms of a non-metal or metalloid to those atoms.", "Electrons between the atoms, as in an electride, count as an atom's unless the density has a maximum there."], "structure": {"cell": {"a": 3.885, "b": 6.691, "c": 9.887}, "sites": [["La", "2a", 0, 0, 0], ["Rh", "2d", 0.5, 0, 0.5], ["Rh", "8l", 0, 0.1997, 0.3509], ["Si", "4j", 0.5, 0, 0.268]], "relaxed_in": "r²SCAN", "starting_structure": "a calculated one from the Alexandria database"}, "values": {"mean_charges_e": {"La": 1.61, "Rh": -0.72, "Si": 0.99}, "charges_of_unlike_sites_e": {"Rh1": -0.77, "Rh2": -0.7}, "mean_basin_volumes_Å3": {"La": 20.0, "Rh": 17.7, "Si": 10.1}}, "ground_state": {"method": "r²SCAN", "program": "our DFT code", "energy_above_hull_meV_per_atom": 17, "magnetic_order": "none"}, "run_times": {"this_property": ["Our DFT code, r²SCAN single point with Bader charges (8 atoms, 675 k-points): 39 s on 4 vCPUs (AMD EPYC)."]}}